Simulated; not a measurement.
{"formula": "Cs3NaZn2F9", "space_group": "P-3m1", "property": "magnetocrystalline anisotropy and orbital moments", "method": {"name": "r²SCAN with spin–orbit coupling, by second variation with a local stand-in for r²SCAN's exchange–correlation kernel in the spins' response", "program": "dft", "known_error": "On 20 ferromagnetic metals in our tests, given their measured structures and orders, it had the measured easy direction for 15 and the anisotropy constant within a factor of two for 10, but another order can reverse its sign."}, "notes": ["These values belong to the calculated collinear order, which may well not be the real one, and another order would have others.", "The finest k-mesh has 1,152 points, with 135 empty bands and a smearing of 0.1 eV.", "An element's sites are numbered as they come in the structure.", "The remaining notes are on the crystal's structure and ground state.", "Without a U, r²SCAN can turn an insulating oxide or halide with moments into a metal.", "r²SCAN can give a metal moments that are too large, or that the real one lacks, and can choose the wrong order."], "caution": "The crystal's structure or ground state is in some doubt; see the notes after the results.", "structure": {"cell": {"a": 6.061, "c": 7.48}, "sites": [["Cs", "1a", 0, 0, 0], ["Cs", "2d", "1/3", "2/3", 0.343], ["Na", "1b", 0, 0, 0.5], ["Zn", "2d", "1/3", "2/3", 0.8422], ["F", "3e", 0.5, 0, 0], ["F", "6i", 0.1801, 0.8199, 0.6929]], "relaxed_in": "r²SCAN", "starting_structure": "a calculated one from the Alexandria database"}, "values": {"anisotropy_constant_MJ_per_m3": null}, "ground_state": {"method": "r²SCAN", "program": "dft", "energy_above_hull_meV_per_atom": 13, "magnetic_order": "ferromagnetic", "kind_of_order_is_decided_in_this_method": false}, "notes_on_the_results": {"notes": ["None of the figures below is given as a value, since it is an oxide or a halide that comes out as a metal, which is often false and then spoils the anisotropy.", "Spin–orbit coupling is added to the collinear state by second variation. In r²SCAN the spin moments within atomic spheres are Zn 0.15, F1 0.09, F2 0.08 μB.", "The easy axis comes out as c. Spins at right angles to it, along a, cost 0.0010 meV per magnetic atom more, so K = 0.0014 MJ/m³, to within about 0.0001 from the k-points and their smearing.", "Orbital moments within atomic spheres, in second variation, with the spins along c and then along a, and positive where parallel to the atom's spin: Zn 0.013 and 0.012 μB.", "The remaining notes are on the crystal's structure and ground state.", "The magnetic order is undecided, since a rougher run with opposed spins, which are slight within the atomic spheres, ended near or below parallel spins and wasn't followed up.", "The ground state's Fermi level lies about 0.1 eV below a gap of about 6.0 eV, with 1 hole between them for every 15 atoms."]}, "run_times": {"this_property": ["r²SCAN single point with force-theorem magnetic anisotropy, 2 runs (15 atoms, 144 k-points, spin-polarised): 35 s and 2.0 min (1,152-point k-mesh for the non-self-consistent bands) on 16 vCPUs (Intel Xeon).", "pymatgen, Ewald sums of magnetic dipoles: 1 s on 4 vCPUs (Intel Xeon).", "Together these used 41 vCPU-minutes."]}}